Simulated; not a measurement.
{"film": "amorphous Nb₂O₅", "guest": "Ni", "charge": "0", "method": "Plane-wave PAW DFT in our DFT code, at Γ, in fixed periodic cells with one added atom of the guest. Many starts were proposed by a learned potential, and r²SCAN found every structure here, with a cutoff of 330 eV, coarse grids and a held total spin. Energies are single points at those structures, with a free spin and the program's search for lower electronic states, in r²SCAN, r²SCAN+rVV10 and PBEsol at 570 eV, and in HSE06 and DD-PBE0 at 510 eV. (The cutoffs are smooth, and the program's warnings quote their upper ends, 10% higher.) Another method may prefer another site, spin or path than r²SCAN's. DD-PBE0 is PBE0 with 1/ε∞ of exact exchange, here 0.21. A full shell with a wide gap was tested for a magnetic state only in r²SCAN. There is no spin–orbit coupling, and no thermal or zero-point term. A cell's highest filled and lowest empty Kohn–Sham levels are given where they lie at the guest, shifted for its images, which can put them outside the gap.", "cells": "The film is modelled by 6 periodic cells, with no surface, which were chosen from 8 for a low energy and a wide gap. First the learned potential PET-MAD-S 1.6 quenched them from the melt at a median rate of about 60 K/ps, with springs to keep hot anions from pairing. r²SCAN, in an earlier build of our DFT code, then aged each by keeping whichever of over 100 local disturbances lowered it, and r²SCAN+rVV10 relaxed it to zero stress. This record uses 2 of them.", "check_against_measurements": "This film and charge haven't been checked. In the method's main check, which it missed, singly charged ions' barriers in SiO₂ and As₂Se₃ were about a quarter too low. Six looser comparisons were from 56% too low to 31% too high, and four disputed or doubtful measurements were missed by factors of 2 to 9.", "known_errors": "Cells' barriers scatter by a median 21% of their mean. A missed chain leaves a barrier too high, and a missed site too low. Searched twice as hard from another seed, 11 barriers under 2.8 eV moved by a mean of 7% (37% at worst). Higher ones are usually too high: 11 moved by a mean of 12% (39% at worst), mostly downwards. The RPA, at r²SCAN's structures, differed from 113 full shells' barriers by a mean of 4%, and VASP's r²SCAN from 14 barriers by 1%. In cells four times as large, 9 barriers at charge +1 moved by a mean of 1.4%, and 3 other saddles weren't found again. Real films have rarer and deeper traps, and other defects, than a few small cells do.", "film_alone": {"atoms_in_a_cell": {"Nb": 30, "O": 75}, "density_g_per_cm3": 4.68, "r²SCAN_permittivity_at_Γ_as_a_median_of_three_cells": {"static": 28.26, "optical": 4.8}, "gap_at_Γ_eV": {"r²SCAN": 3.12, "r²SCAN+rVV10": 3.12, "PBEsol": 2.72, "HSE06": 4.12, "DD-PBE0": 4.53}}, "definitions": "A cell's barrier is the highest top on the lowest chain of hops found that takes the guest from its lowest site to a site at least 10 Å away, and counts from the lowest site. The search, in r²SCAN, pulled the guest from the low sites in many directions, ran elastic bands between some of them, converged the saddles that mattered, and relaxed to both sides of each. The other methods were run only at the first site and r²SCAN's one or two highest tops, so they can miss their own highest. It's that atom's own barrier, with no field and no other defect. The charge is the whole cell's, and the barrier has no correction for its images. The film's strain energy is that of its atoms as they stand, with the guest taken away, over the untouched film. Its lasting change compares the last site with the first, each emptied and relaxed. Two of the film's atoms count as bonded up to 0.33 Å over their covalent radii's sum, unless both are Si, Ge, B or P and they share two or more N, O or C neighbours. A bond is listed as broken or made only if their distance also changes by over 0.5 Å, and a metal's contacts with metals, Si or Ge aren't listed.", "this_charge's_mean_energy_over_the_stablest_at_mid-gap_eV": {"r²SCAN": 2.53, "HSE06": 3.45}, "mean_barrier_eV": {"r²SCAN": 1.12, "r²SCAN+rVV10": 1.12, "PBEsol": 0.79, "HSE06": 1.08, "DD-PBE0": 1.09}, "methods_spread_percent_of_r²SCAN's": 29, "methods_agree_on_the_cells'_order": true, "rates": {"about": "log₁₀ of the rate a second of such a move, from each method's mean barrier, with an assumed prefactor of 10¹³ a second, no field, and the film and the charge unchanged. An error of 0.2 eV is 1.5 powers of ten at 400 °C.", "100 °C": {"r²SCAN": -2.1, "r²SCAN+rVV10": -2.1, "PBEsol": 2.3, "HSE06": -1.6, "DD-PBE0": -1.7, "r²SCAN's_slowest_and_fastest_cells": [-5.4, 1.1]}, "400 °C": {"r²SCAN": 4.6, "r²SCAN+rVV10": 4.6, "PBEsol": 7.1, "HSE06": 4.9, "DD-PBE0": 4.8, "r²SCAN's_slowest_and_fastest_cells": [2.8, 6.4]}}, "by_cell": {"cell 1": {"search": "310 pulls and 11 bands met 140 sites and 37 converged saddles, in 9,330 force calls, of which the last 3,781 gained little or nothing.", "barrier_eV": {"r²SCAN": 0.88, "r²SCAN+rVV10": 0.88, "PBEsol": 0.43, "HSE06": 0.89, "DD-PBE0": 0.89}, "r²SCAN": {"lowest_site": {"film's_bonds_changed": {"broken": {"Nb–O": 1}}, "neighbours_Å": "O 1.98, O 2.04, O 2.08, O 2.29", "guest's_Bader_charge_e": 0.92, "cell's_moment_μB": 0.0, "guest's_Hirshfeld_moment_μB": 1.02, "film's_strain_energy_eV": 1.38, "atoms_within_3.6_Å_of_the_guest_xyz": "O 0.42 1.72 -0.88; O 0.93 -0.83 -1.62; O -0.74 0.60 1.85; O -1.49 -1.58 0.73; O 1.62 -1.46 1.85; O 2.36 1.70 1.27; Nb -2.38 -0.58 2.10; Nb 3.04 -0.19 1.26; O 2.88 -1.69 -0.09; O -3.17 0.86 0.65; O -1.07 -2.77 -1.74; Nb 2.40 2.36 -0.71; O 3.41 0.63 -0.55; Nb -0.32 2.51 -2.48; O -1.36 3.06 1.17; O 0.40 -3.52 0.46"}, "highest_top": {"distance_from_the_lowest_site_Å": 3.4, "film's_bonds_changed_since_then": {"made": {"Nb–O": 1}}, "neighbours_Å": "O 1.87, O 1.91, O 1.98, O 2.37", "guest's_Bader_charge_e": 0.87, "cell's_moment_μB": 0.0, "guest's_Hirshfeld_moment_μB": 0.98, "film's_strain_energy_eV": 1.05, "atoms_within_3.6_Å_of_the_guest_xyz": "O -1.47 -0.39 1.08; O 1.79 0.47 0.50; O 0.27 -1.64 -1.08; O 1.20 0.29 -2.02; Nb -2.65 0.39 -0.20; Nb 2.31 -1.10 -0.84; O -1.90 1.99 -0.48; Nb -0.41 -0.81 -2.70; O -2.17 -0.51 -1.91; O 2.22 -1.79 1.13; Nb 2.20 -0.01 2.31; O 0.53 -0.78 3.21; Nb -1.47 -1.31 2.94"}, "hops": [{"top_eV": 0.64, "top_is": "the highest point of a pull or a band, as no saddle converged", "neighbours_at_the_top_Å": "O 1.88, O 1.96, O 2.07, O 2.16, O 2.31", "next_site_eV": 0.3, "neighbours_there_Å": "O 1.93, O 1.98, O 2.03, O 2.06, O 2.15", "guest_moves_Å": 2.1, "film's_largest_move_Å": 0.7, "lesser_sites_passed": 4}, {"top_eV": 0.88, "neighbours_at_the_top_Å": "O 1.87, O 1.91, O 1.98, O 2.37", "next_site_eV": 0.3, "neighbours_there_Å": "O 1.90, O 1.95, O 1.98", "guest_moves_Å": 3.2, "film's_largest_move_Å": 0.2, "lesser_sites_passed": 2}, {"top_eV": 0.66, "neighbours_at_the_top_Å": "O 1.87, O 1.96, O 1.99, O 2.32", "next_site_eV": 0.2, "neighbours_there_Å": "O 1.94, O 1.95, O 1.97, O 2.03", "guest_moves_Å": 2.2, "film's_largest_move_Å": 0.3, "lesser_sites_passed": 1}, {"top_eV": 0.69, "neighbours_at_the_top_Å": "O 2.06, O 2.07, O 2.08, O 2.24", "next_site_eV": 0.33, "neighbours_there_Å": "O 1.97, O 1.99, O 2.02, O 2.05", "guest_moves_Å": 2.4, "film's_largest_move_Å": 0.2, "lesser_sites_passed": 2}, {"top_eV": 0.79, "neighbours_at_the_top_Å": "O 1.89, O 2.00, O 2.00", "next_site_eV": 0.08, "neighbours_there_Å": "O 1.96, O 1.97, O 1.98, O 2.06", "guest_moves_Å": 2.6, "film's_largest_move_Å": 0.4, "lesser_sites_passed": 1}, {"top_eV": 0.72, "neighbours_at_the_top_Å": "O 1.93, O 1.94, O 2.16, O 2.21", "next_site_eV": 0.16, "neighbours_there_Å": "O 1.96, O 1.97, O 1.97, O 2.00", "guest_moves_Å": 2.1, "film's_largest_move_Å": 0.3}], "film's_bonds_changed_at_the_end": {"made": {"Nb–O": 1}}, "lasting_change_in_the_film_eV": 0.0}}, "cell 2": {"search": "439 pulls and 13 bands met 223 sites and 62 converged saddles, in 15,333 force calls, of which the last 3,973 gained little or nothing. It had gone on from a lower site that was found after it first ended.", "barrier_eV": {"r²SCAN": 1.36, "r²SCAN+rVV10": 1.35, "PBEsol": 1.15, "HSE06": 1.27, "DD-PBE0": 1.28}, "r²SCAN": {"lowest_site": {"film's_bonds_changed": {"broken": {"Nb–O": 6}, "made": {"Nb–O": 7}}, "neighbours_Å": "O 1.83, O 1.87, O 2.11, Nb 2.44", "guest's_Bader_charge_e": 0.65, "cell's_moment_μB": 0, "highest_filled_level": {"over_the_film's_valence_edge_eV": 2.25, "share_on_the_guest": 0.81}, "film's_strain_energy_eV": 0.25, "atoms_within_3.6_Å_of_the_guest_xyz": "O 1.36 -0.24 -1.20; O -1.72 -0.11 0.73; O 0.87 1.49 1.21; Nb -2.08 -0.60 -1.12; O -1.85 1.26 -1.75; O 0.33 -0.70 2.79; O 2.16 -1.59 1.16; Nb 1.01 -0.45 -2.91; O -1.78 -2.52 -0.82; O -0.93 -0.94 -2.98; Nb 0.88 1.08 3.09; Nb 0.69 -2.51 2.24; O 1.24 3.08 -1.00; O -2.48 2.29 0.86"}, "highest_top": {"distance_from_the_lowest_site_Å": 5.4, "film's_bonds_changed_since_then": {"broken": {"Nb–O": 2}}, "neighbours_Å": "O 1.89, O 2.03, O 2.06, O 2.47, O 2.48, Nb 2.50", "guest's_Bader_charge_e": 0.63, "cell's_moment_μB": 0, "highest_filled_level": {"over_the_film's_valence_edge_eV": 2.29, "share_on_the_guest": 0.77}, "film's_strain_energy_eV": 0.35, "atoms_within_3.6_Å_of_the_guest_xyz": "O -1.20 0.40 -1.41; O 1.64 -1.07 0.51; O -0.74 1.26 1.45; Nb -2.18 1.13 0.09; O -0.81 -2.06 1.10; O 1.92 1.29 -0.89; Nb 0.55 0.90 -2.27; O 1.28 -1.08 -2.53; Nb 3.07 0.13 0.09; Nb 0.90 -3.00 0.78; O -2.71 -1.71 -0.74; O -3.11 -0.11 1.36; O 0.64 -3.21 -1.03"}, "hops": [{"top_eV": 1.1, "neighbours_at_the_top_Å": "O 1.82, O 2.02, O 2.24, O 2.36, Nb 2.60", "next_site_eV": 0.41, "neighbours_there_Å": "O 1.81, O 1.83, O 2.05", "guest_moves_Å": 3.3, "film's_largest_move_Å": 0.9, "lesser_sites_passed": 2}, {"top_eV": 1.22, "neighbours_at_the_top_Å": "O 1.90, O 1.90, O 1.97, O 2.38", "next_site_eV": 0.89, "neighbours_there_Å": "O 1.80, O 1.81, O 2.05", "guest_moves_Å": 1.7, "film's_largest_move_Å": 0.6, "lesser_sites_passed": 1}, {"top_eV": 1.36, "neighbours_at_the_top_Å": "O 1.89, O 2.03, O 2.06, O 2.47, O 2.48, Nb 2.50", "next_site_eV": 1.08, "neighbours_there_Å": "O 1.84, O 1.90, O 2.08", "guest_moves_Å": 3.0, "film's_largest_move_Å": 0.6, "lesser_sites_passed": 2}, {"top_eV": 1.33, "neighbours_at_the_top_Å": "O 1.88, O 1.97, O 2.06, O 2.20, Nb 2.46", "next_site_eV": 0.99, "neighbours_there_Å": "O 1.80, O 1.84, O 1.85, O 1.86", "guest_moves_Å": 1.6, "film's_largest_move_Å": 0.6, "lesser_sites_passed": 2}, {"top_eV": 1.35, "neighbours_at_the_top_Å": "O 1.87, O 1.92, O 2.02, O 2.22, Nb 2.56", "next_site_eV": 0.25, "neighbours_there_Å": "O 1.82, O 1.82, O 2.04", "guest_moves_Å": 2.9, "film's_largest_move_Å": 0.7, "lesser_sites_passed": 4}, {"top_eV": 0.77, "neighbours_at_the_top_Å": "O 1.85, O 1.94, O 2.05, O 2.06", "next_site_eV": 0.0, "neighbours_there_Å": "O 1.83, O 1.87, O 2.11, Nb 2.44", "guest_moves_Å": 2.1, "film's_largest_move_Å": 0.6}], "film's_bonds_changed_at_the_end": "none", "lasting_change_in_the_film_eV": 0.0}}}, "doubts": ["Some of these results are doubtful; see the notes after them."], "notes_on_the_results": {"doubts": ["At the lowest site in cell 1, in r²SCAN, r²SCAN+rVV10, PBEsol, HSE06 and DD-PBE0, an electron lies in the film, away from the guest.", "At the lowest site in cell 1, the state in r²SCAN, r²SCAN+rVV10, PBEsol, HSE06 and DD-PBE0 has a moment of about 0 μB, but the structure was found with 2.", "At the lowest site in cell 1, the program questions the state or energy in HSE06 and DD-PBE0 (gap_may_close).", "At the highest top in cell 1, in r²SCAN, r²SCAN+rVV10, HSE06 and DD-PBE0, an electron lies in the film, away from the guest.", "At the highest top in cell 1, the state in r²SCAN, r²SCAN+rVV10, PBEsol, HSE06 and DD-PBE0 has a moment of about 0 μB, but the structure was found with 2.", "At the highest top in cell 1, the program questions the state or energy in PBEsol (changed_orbitals).", "At the highest top in cell 1, the program questions the state or energy in HSE06 and DD-PBE0 (gap_may_close).", "At the highest top in cell 2, the state in HSE06 and DD-PBE0 has opposite spins on different atoms, but the structure was found without spin."]}, "run_times": ["further relaxations at one charge, in r²SCAN at the searches' cutoff, in our DFT code, 2 runs (106 atoms): 134 to 192 s each on one H100.", "a stretch of the search for hops, in r²SCAN at the searches' cutoff, in our DFT code, 3 runs (106 atoms): 672 to 2,530 s each on one H100.", "single points in r²SCAN, with the search for lower states, in our DFT code, 8 runs (105 to 106 atoms): 86 to 2,252 s each on 8 vCPUs (AMD EPYC 9755).", "single points in r²SCAN, then r²SCAN+rVV10, then PBEsol, with the search for lower states, in our DFT code, 6 runs (106 atoms): 229 to 736 s each on 8 vCPUs (AMD EPYC 9755).", "single points in HSE06, then DD-PBE0, with the search for lower states, in our DFT code, 6 runs (106 atoms): 34 to 69 s each on one H100.", "relaxations of the film with the guest taken out, in r²SCAN at the searches' cutoff, in our DFT code, 3 runs (105 atoms): 156 to 403 s each on 4 vCPUs (AMD EPYC 9755).", "bands that could complete a lower chain, in r²SCAN at the searches' cutoff, in our DFT code, 2 runs (106 atoms): 37 to 53 s each on one H100."]}